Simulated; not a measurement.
{"what": "The least recoil energy that knocks AlCl off a surface, as in sputtering and in the ion step of plasma atomic layer etching", "surface": "bare Al(110), then modified (added Cl: 1 in the cell, or 1.1 per nm²)", "kick": "It's given to the group AlCl, led by its Al, along the outward normal. All its atoms get the same velocity, whereas a real collision usually hits one. Of a recoil of the Al alone, only 43% would be the motion of the group as a whole, so its threshold could be quite different.", "series": "Other records change the material, its ending, the modifier, its coverage, the kicked atoms or the angle.", "method": "Born–Oppenheimer molecular dynamics in plane-wave PAW DFT, with r²SCAN in VASP, a cutoff of 400 eV and no dipole correction. It has a shifted 2×2 mesh, Gaussian smearing of 0.2 eV, whose free energy it follows, and the PAW files Al and Cl.", "search": "The kicked atoms are given one common velocity, and the rest start still, at 0 K. Velocity Verlet moves them on VASP's forces, with no thermostat and a time step that keeps each move under about 0.1 Å. As bonds stretch, the electrons are solved again from spin-polarised starts, and a lower state is taken. A trial near the threshold then goes back to about where that state became the lower. The energy that it still gains is added to the outward motion of the kicked atoms and their ligands. A trial ends once the leading atom has turned back, or has come clear, with whatever it carries, by 2.5 Å more than the covalent radii's sum and at least 4 Å, or by 0.8 Å less once it's over the whole slab and pulled by under 0.2 eV/Å. One that does neither in 1.6 ps or 700 steps, or that nears the slab's next image, counts as not leaving. One that is clear counts as leaving if it has energy to spare. That is its kinetic energy along the normal, less the binding that remains and the numerical drift of the total energy, of which a hot molecule, or one with atoms that weren't kicked, is charged only its rise's share. The binding comes from the slab and the fragment calculated apart, each neutral and as it stands. Kicks are tried until one that takes it off and one that doesn't lie within 6%. That assumes that a stronger kick never does less, which can fail where the atom runs into others or can take them with it. Where that seemed likely, a weaker kick was tried too.", "limits": "This is one site and one direction, and counts only the first flight. What leaves is taken to be neutral, and the electrons stay in their lowest state that was found. Their total spin is free to change, which a real flight may be too quick for, and would then cost more. There are no vibrations, which would spread the threshold, and no spin–orbit coupling, which would lower it for a heavy open-shell atom. It isn't the ion energy at which sputtering begins, since an ion passes on only part of its energy, and that has to be turned outwards.", "check_against_measurements": "Three thresholds in r²SCAN were checked against electron-beam damage. A threshold's largest part is the energy to free an atom, which was checked by 24 elements' cohesive energies, without zero-point or spin–orbit terms. In r²SCAN those are a mean of 0.36 eV (6%) off, and the differences between elements 0.51 eV (25%), of which 94% have the right sign. The three thresholds meet the marks that were set beforehand, but those differences miss theirs, of 20%, so a comparison between elemental solids is rough. Al's own cohesive energy is 3.61 eV, 6.5% over the measured one (Kittel, 2005). Its bonds to other elements weren't checked.", "slab": "Al₆₄Cl, over 90 Å². The slab was cut from the bulk crystal, with 8 atomic layers. The lowest 3 are held at the bulk's places. The modified layer is the lowest, in r²SCAN+rVV10 in our DFT code, of those that learned potentials proposed after 5,908 trial structures. A plasma leaves a layer that is less ordered, and often thicker. Its lattice is r²SCAN+rVV10's, from our DFT code. Its free atoms were relaxed in r²SCAN in VASP, to a largest force of 0.02 eV/Å.", "threshold_in_r²SCAN": {"eV": 2.65, "between_eV": [2.563, 2.704], "found": "where the spare energy vanishes, by interpolation", "the_Al_leaves_just_above_it_as": "AlCl", "ratio_to_the_frozen_removal_energy": 1.1}, "the_kicked_atoms": {"about": "In r²SCAN, before the kick. Bonds are judged by distance, up to 1.25 times the covalent radii's sum, but none is counted between a compound's cations, and only one for an H on a non-metal. Bader's charges scatter by about 0.1 e between like atoms.", "kicked_mass_Da": 62.4, "depth_of_the_Al_under_the_highest_atom_Å": 2.15, "bonds_to_the_rest_Å": {"Al–Al": [2.79, 2.79, 2.79, 2.79, 2.88, 2.89, 2.89]}, "bonds_within_the_group_Å": {"Al–Cl": [2.15]}, "Bader_charges_e": {"the_kicked_Al": 0.72, "the_whole_group": -0.11, "mean_of_the_atoms_that_hold_it": {"Al": 0.04}}}, "frozen_removal_energy": {"about": "The energy to take the kicked atoms far away with every atom frozen, theirs and the slab's, as single points on the r²SCAN structure. The slab and the free atoms are each neutral, and each the lowest that a few starting spins led to. The other methods start from r²SCAN's electronic states, and only rVV10 has long-range dispersion. Nothing relaxes, so it's more than a desorption energy.", "eV": {"r²SCAN": 2.42, "r²SCAN+rVV10": 2.64, "PBEsol": 2.49, "RPBE": 1.8}, "the_methods": "agree that it costs energy", "spread_eV": 0.85, "spread_%_of_r²SCAN's": 35.0, "moments_in_r²SCAN_μB": {"free AlCl": 0, "the slab that is left": 0.05}}, "trials_in_r²SCAN": [{"kick_eV": 2.563, "outcome": "AlCl comes clear, but would fall back", "after_fs": 210, "steps_calculated": 57, "highest_rise_of_the_group's_centre_Å": 2.93, "kinetic_energy_along_the_normal_eV": 0.09, "binding_that_remains_eV": 0.18, "spare_eV": -0.08, "drift_of_the_total_energy_%_of_the_kick": -0.7}, {"kick_eV": 2.704, "outcome": "AlCl leaves", "after_fs": 190, "steps_calculated": 52, "highest_rise_of_the_group's_centre_Å": 3.03, "kinetic_energy_along_the_normal_eV": 0.2, "binding_that_remains_eV": 0.17, "spare_eV": 0.05, "drift_of_the_total_energy_%_of_the_kick": -0.9}, {"kick_eV": 2.853, "outcome": "AlCl leaves", "after_fs": 177, "steps_calculated": 49, "highest_rise_of_the_group's_centre_Å": 3.12, "kinetic_energy_along_the_normal_eV": 0.33, "binding_that_remains_eV": 0.16, "spare_eV": 0.2, "drift_of_the_total_energy_%_of_the_kick": -0.9}, {"kick_eV": 3.681, "outcome": "AlCl leaves", "after_fs": 132, "steps_calculated": 40, "highest_rise_of_the_group's_centre_Å": 3.25, "kinetic_energy_along_the_normal_eV": 1.16, "binding_that_remains_eV": 0.15, "spare_eV": 1.04, "drift_of_the_total_energy_%_of_the_kick": -0.8}], "the_slowest_flight_that_left": {"about": "In r²SCAN, after the kick of 2.704 eV. The rise, the kinetic energy and the pull are along the normal, for the centre of mass of the kicked atoms with any ligands that hung on them, less any that have broken away. Their moment is that within the PAW spheres, which hold only part of it.", "columns": ["fs", "rise_Å", "kinetic_energy_eV", "the_cell's_potential_energy_eV", "pull_back_eV_per_Å", "moment_μB"], "rows": [[20.77, 0.58, 2.27, 0.41, 1.18, 0.0], [38.0, 1.01, 1.71, 0.92, 1.29, 0.0], [65.19, 1.56, 1.05, 1.55, 1.04, 0.0], [92.46, 2.0, 0.68, 1.91, 0.68, 0.0], [135.31, 2.54, 0.36, 2.25, 0.47, 0.0], [189.85, 3.03, 0.2, 2.35, 0.18, 0.0]], "hardest_pull_eV_per_Å": 1.35, "at_a_rise_of_Å": 0.92, "as_AlCl_comes_clear": {"angle_from_the_normal_deg": 1, "kinetic_energy_of_its_sideways_motion_eV": 0.0, "kinetic_energy_of_its_rotation_and_vibration_eV": 0.0, "kinetic_energy_of_the_slab_eV": 0.13, "largest_move_of_an_atom_of_the_slab_Å": 0.15}}, "tests_of_the_method": {"The frozen removal energy in r²SCAN on a shifted 3×4 mesh": {"eV": 2.41, "difference_eV": 0.0, "difference_%": 0.0}}, "structure": {"about": "In Å, with atoms counted from 0.", "cell": [[11.281, 0.0, 0.0], [0.0, 7.977, 0.0], [0.0, 0.0, 26.1]], "symbols": ["Al", "Al", "Al", "Al", "Al", "Al", "Al", "Al", "Al", "Al", "Al", "Al", "Al", "Al", "Al", "Al", "Al", "Al", "Al", "Al", "Al", "Al", "Al", "Al", "Al", "Al", "Al", "Al", "Al", "Al", "Al", "Al", "Al", "Al", "Al", "Al", "Al", "Al", "Al", "Al", "Al", "Al", "Al", "Al", "Al", "Al", "Al", "Al", "Al", "Al", "Al", "Al", "Al", "Al", "Al", "Al", "Al", "Al", "Al", "Al", "Al", "Al", "Al", "Al", "Cl"], "positions": [[1.41, 1.994, 2.0], [1.41, 5.983, 2.0], [4.23, 1.994, 2.0], [4.23, 5.983, 2.0], [7.051, 1.994, 2.0], [7.051, 5.983, 2.0], [9.871, 1.994, 2.0], [9.871, 5.983, 2.0], [2.82, 3.988, 3.41], [2.82, 0.0, 3.41], [5.64, 3.988, 3.41], [5.64, 0.0, 3.41], [8.461, 3.988, 3.41], [8.461, 0.0, 3.41], [0.0, 3.988, 3.41], [0.0, 0.0, 3.41], [4.23, 5.983, 4.82], [4.23, 1.994, 4.82], [7.051, 5.983, 4.82], [7.051, 1.994, 4.82], [9.871, 5.983, 4.82], [9.871, 1.994, 4.82], [1.41, 5.983, 4.82], [1.41, 1.994, 4.82], [5.641, 0.0, 6.261], [5.64, 3.988, 6.255], [8.456, 0.0, 6.247], [8.455, 3.988, 6.243], [0.0, 0.0, 6.233], [0.0, 3.988, 6.24], [2.825, 0.0, 6.247], [2.825, 3.988, 6.243], [7.046, 2.003, 7.739], [7.046, 5.974, 7.739], [9.867, 1.989, 7.72], [9.867, 5.988, 7.72], [1.414, 1.989, 7.72], [1.414, 5.988, 7.72], [4.235, 2.003, 7.739], [4.235, 5.974, 7.74], [8.448, 3.988, 9.143], [8.474, 0.0, 9.118], [0.0, 3.988, 9.114], [0.0, 0.0, 9.114], [2.833, 3.988, 9.144], [2.807, 0.0, 9.118], [5.641, 3.989, 9.171], [5.64, 0.0, 9.166], [9.875, 5.978, 10.582], [9.875, 1.999, 10.582], [1.406, 5.978, 10.583], [1.406, 1.999, 10.582], [4.232, 6.013, 10.65], [4.232, 1.964, 10.649], [7.049, 6.013, 10.65], [7.049, 1.964, 10.649], [0.0, 0.001, 11.873], [0.0, 3.988, 11.886], [2.758, 0.0, 11.867], [2.816, 3.988, 11.89], [5.64, 0.0, 12.044], [5.641, 3.988, 11.918], [8.523, 0.0, 11.867], [8.466, 3.988, 11.889], [5.642, 0.003, 14.192]], "held_atoms": [0, 1, 2, 3, 4, 5, 6, 7, 8, 9, 10, 11, 12, 13, 14, 15, 16, 17, 18, 19, 20, 21, 22, 23], "kicked_atoms": [60, 64], "direction_of_the_kick": [0, 0, 1], "moves_of_over_0.2_Å_by_the_end_of_the_trial_at_2.704_eV": {"Al 60": [0.0, 0.01, 3.01], "Cl 64": [0.0, 0.0, 3.04]}}, "run_times": ["r²SCAN relaxation in VASP (65 atoms): 505 s on 32 vCPUs (Intel Xeon).", "single point in VASP (r²SCAN), 8 runs (63 to 65 atoms): 119 to 550 s each on 32 vCPUs (AMD EPYC, Intel Xeon).", "single points of a free atom or molecule in VASP, in several spin states (r²SCAN), 5 runs (2 atoms): 30 to 40 s each on 16 vCPUs (AMD EPYC).", "a leg of a r²SCAN trajectory in VASP, 4 runs (65 atoms): 2,198 to 2,871 s each on 32 vCPUs (AMD EPYC, Intel Xeon).", "single points in VASP (r²SCAN, r²SCAN+rVV10, PBEsol, RPBE), 2 runs (63 to 65 atoms): 187 to 200 s each on 32 vCPUs (AMD EPYC, Intel Xeon).", "single points of a free atom or molecule in VASP, in several spin states (r²SCAN, r²SCAN+rVV10, PBEsol, RPBE) (2 atoms): 73 s on 16 vCPUs (Intel Xeon).", "r²SCAN single point in VASP, with Bader's charges by critic2 (65 atoms): 160 s on 32 vCPUs (AMD EPYC)."]}